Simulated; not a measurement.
{"material": "amorphous Hf₆₀Ti₂₆Zr₁₄ oxide", "family": "amorphous high-κ oxides", "design": {"base": "Hf", "second": "Ti", "second_percent": 26, "third": "Zr", "third_percent": 14, "fourth": null, "fourth_percent": 0, "nitrogen": 0}, "nominal_atomic_percent": {"Hf": 20.0, "O": 66.67, "Ti": 8.67, "Zr": 4.67}, "method": "One cell of this glass, which learned potentials quenched from the melt and DFT then relaxed. One cell's values scatter about the glass's. Springs kept the hot anions from pairing. So fast a quench leaves more disorder than a real glass has, and the composition may really crystallise or unmix. VASP then calculated the cells in r²SCAN+rVV10 at one k-point, without spin. A cell counts as relaxed if no force is over 0.15 eV/Å. A learned potential proposes how the ions follow a strain or a field, and directions in which it slides are pinned. That can leave one cell's modulus a fifth too high. The moduli are Voigt's averages, an upper bound. Neighbours are counted within 1.32 times the cation's usual distance to its three nearest anions, and their means are over the cations. The mean bond length averages each kind of bond's median. The formation energy is from the elements' crystals and molecules, whose runs had their own cutoff and k-meshes, with no correction. The electrons' responses are plain r²SCAN's. The spectrum is of independent electrons on a finer mesh, with the empty bands raised by HSE06's shift. Tauc's line is fitted where α is 30,000 to 200,000 per cm, and no gap is given where it ends well below the cells' lowest transitions. The index is at 633 nm, from ε∞ in a finite field, with that spectrum's dispersion.", "check_against_measurements": {"summary": "Against measurements on dense films and bulk glasses of oxides and oxynitrides, this method's mean error, and its root-mean-square error in a change, were: density 1% low and 5% (45 cases); Young's modulus 18% low and 21% (29 cases); index 1% high and 3% (34 cases); dielectric constant κ 3% low and 37% (76 cases); Tauc gap 13% low and 23% (31 cases, and 1 with no value). Over amorphous materials of all sorts, they were 1% high and 2% for 50 bond lengths, and 1% high and 13% for 53 coordination numbers. No formation energy or thermal conductivity was compared.", "properties": {"density": {"bar": "met", "least_change_taken_as_resolved": "12%"}, "Young's modulus": {"bar": "missed, with an error in a change of 21% (23% among films), against a bar of 11% and 64% for predicting no change", "least_change_taken_as_resolved": "26%"}, "refractive index": {"bar": "missed, with an error in a change of 4.1% among films, against a bar of 3.5% and 19% for predicting no change", "least_change_taken_as_resolved": "7%"}, "dielectric constant κ": {"bar": "missed, with an error in a change of 37% (45% among films), against a bar of 15% and 90% for predicting no change", "least_change_taken_as_resolved": "57%"}, "Tauc gap": {"bar": "missed, with an error in a change of 23%, against a bar of 9% and 39% for predicting no change", "least_change_taken_as_resolved": "26%"}, "mean bond length": {"bar": "missed, with an error in a change of 2.7% among films, against a bar of 2% and 22% for predicting no change", "least_change_taken_as_resolved": "4%"}, "mean coordination number": {"bar": "missed, with an error in a change of 13% (15% among films), against a bar of 10% and 69% for predicting no change", "least_change_taken_as_resolved": "17%"}}}, "atoms_in_the_cell": {"Hf": 20, "O": 66, "Ti": 9, "Zr": 4}, "density_g_per_cm3": 7.607, "mean_coordination": 6.273, "mean_bond_length_angstrom": 2.065, "formation_energy_ev_per_atom": -3.627, "static_dielectric_constant": 21.828, "refractive_index": 2.182, "tauc_gap_ev": 4.511, "electronic_dielectric_constant": 4.587, "hse06_gap_between_levels_at_gamma_ev": 4.604, "failures": ["It gave no elastic constants. They came out unstable, which this method's noise can cause."], "structure_from_the_learned_potential": {"cubic_cell_side_angstrom": 10.613, "positions_angstrom": {"Hf": [[1.706, 1.068, 8.867], [0.582, 6.499, 9.448], [8.984, 1.749, 9.545], [0.036, 3.628, 7.309], [3.298, 9.034, 4.081], [8.936, 6.787, 6.697], [3.4, 8.886, 9.744], [4.965, 4.465, 2.694], [2.677, 4.099, 0.165], [6.156, 10.203, 10.596], [7.949, 7.026, 1.788], [3.051, 3.424, 5.369], [10.225, 4.913, 4.362], [10.312, 4.35, 1.449], [4.859, 6.385, 5.643], [6.398, 7.281, 9.051], [5.201, 2.727, 9.883], [7.645, 1.981, 1.863], [9.962, 8.725, 3.831], [9.544, 9.526, 8.197]], "O": [[2.09, 10.333, 10.386], [0.582, 10.529, 7.334], [1.06, 4.399, 5.639], [9.719, 8.187, 1.814], [8.966, 5.464, 2.529], [0.27, 2.529, 9.067], [8.749, 9.218, 5.651], [9.559, 5.301, 10.338], [4.312, 3.233, 1.147], [8.075, 8.093, 8.201], [9.965, 2.076, 6.083], [10.342, 0.17, 9.712], [3.518, 5.587, 1.499], [3.874, 5.174, 4.289], [2.218, 10.162, 5.383], [1.839, 7.925, 0.507], [4.181, 1.991, 6.216], [1.712, 2.092, 4.373], [5.962, 3.166, 7.957], [6.029, 6.348, 2.375], [4.534, 10.554, 3.622], [9.892, 6.943, 4.827], [1.357, 3.06, 1.315], [10.218, 8.275, 9.756], [4.4, 4.606, 9.54], [3.587, 7.703, 2.572], [3.002, 7.67, 5.667], [7.817, 8.348, 3.383], [5.712, 1.175, 1.262], [3.56, 4.925, 6.766], [10.206, 3.199, 3.223], [6.516, 10.373, 5.814], [7.938, 0.497, 0.251], [7.018, 7.148, 5.874], [1.753, 2.289, 6.996], [10.56, 0.364, 1.958], [2.347, 7.419, 8.534], [10.397, 0.066, 4.535], [0.983, 5.578, 3.006], [5.156, 8.16, 4.575], [1.919, 4.888, 8.945], [6.749, 8.298, 0.595], [4.459, 7.062, 10.183], [4.471, 9.335, 0.85], [7.108, 5.998, 10.552], [6.708, 3.517, 2.604], [7.14, 3.164, 10.352], [8.909, 4.729, 5.942], [4.974, 6.806, 7.652], [1.335, 8.416, 3.259], [6.099, 4.762, 5.591], [4.176, 2.788, 3.681], [8.342, 0.532, 7.957], [7.975, 0.919, 3.478], [2.529, 0.907, 2.191], [3.017, 10.03, 8.078], [5.523, 0.917, 9.105], [10.602, 8.057, 7.148], [3.091, 2.316, 9.654], [8.703, 3.381, 8.256], [7.429, 5.599, 8.032], [5.453, 9.083, 9.015], [1.184, 5.57, 0.59], [10.259, 5.649, 7.877], [7.211, 2.271, 5.946], [9.289, 2.722, 0.8]], "Ti": [[1.994, 6.776, 2.058], [3.552, 5.705, 8.363], [4.227, 1.318, 2.557], [7.167, 3.959, 6.717], [6.891, 8.71, 4.975], [4.907, 7.437, 1.299], [0.965, 1.017, 5.689], [7.996, 4.685, 9.594], [0.924, 1.737, 2.613]], "Zr": [[1.894, 8.788, 6.907], [0.401, 9.483, 0.664], [8.487, 0.749, 5.376], [5.726, 1.251, 7.017]]}}, "structure_relaxed_by_dft": {"cubic_cell_side_angstrom": 10.578, "positions_angstrom": {"Hf": [[1.689, 1.054, 8.852], [0.601, 6.474, 9.468], [8.948, 1.759, 9.508], [0.045, 3.659, 7.312], [3.277, 9.093, 3.996], [8.892, 6.798, 6.663], [3.389, 8.847, 9.695], [4.967, 4.432, 2.699], [2.665, 4.038, 0.175], [6.144, 10.144, 10.553], [7.939, 6.962, 1.739], [3.041, 3.437, 5.363], [10.172, 4.913, 4.364], [10.281, 4.295, 1.476], [4.836, 6.408, 5.599], [6.37, 7.253, 9.017], [5.201, 2.713, 9.863], [7.616, 1.929, 1.849], [9.899, 8.734, 3.777], [9.518, 9.506, 8.174]], "O": [[2.104, 10.293, 10.379], [0.585, 10.512, 7.312], [1.057, 4.416, 5.648], [9.699, 8.109, 1.767], [8.947, 5.42, 2.556], [0.273, 2.549, 9.067], [8.731, 9.213, 5.572], [9.486, 5.358, 10.39], [4.306, 3.209, 1.157], [8.037, 8.094, 8.164], [9.944, 2.107, 6.088], [10.318, 0.187, 9.691], [3.529, 5.568, 1.482], [3.859, 5.168, 4.265], [2.224, 10.163, 5.35], [1.831, 7.835, 0.462], [4.17, 1.998, 6.2], [1.703, 2.139, 4.389], [5.944, 3.17, 7.939], [6.014, 6.318, 2.369], [4.649, 10.541, 3.611], [9.856, 6.943, 4.784], [1.383, 2.981, 1.39], [10.209, 8.261, 9.7], [4.377, 4.572, 9.519], [3.563, 7.656, 2.58], [2.986, 7.681, 5.569], [7.799, 8.304, 3.321], [5.691, 1.155, 1.242], [3.548, 4.938, 6.737], [10.156, 3.157, 3.251], [6.506, 10.342, 5.811], [7.926, 0.47, 0.238], [6.981, 7.166, 5.825], [1.762, 2.306, 6.998], [10.465, 0.33, 1.957], [2.33, 7.397, 8.479], [10.389, 0.136, 4.488], [1.001, 5.533, 3.015], [5.127, 8.171, 4.515], [1.905, 4.869, 8.924], [6.779, 8.236, 0.507], [4.433, 7.014, 10.117], [4.473, 9.262, 0.861], [6.997, 5.909, 10.518], [6.703, 3.484, 2.585], [7.157, 3.108, 10.304], [8.876, 4.741, 5.943], [4.95, 6.805, 7.608], [1.309, 8.434, 3.169], [6.076, 4.774, 5.546], [4.138, 2.765, 3.666], [8.319, 0.551, 7.909], [7.93, 0.863, 3.468], [2.493, 0.706, 2.381], [2.993, 10.006, 8.045], [5.514, 0.908, 9.082], [10.546, 8.067, 7.071], [3.086, 2.287, 9.643], [8.676, 3.395, 8.226], [7.393, 5.603, 8.004], [5.405, 9.053, 8.969], [1.182, 5.487, 0.613], [10.194, 5.673, 7.9], [7.182, 2.283, 5.916], [9.275, 2.689, 0.813]], "Ti": [[1.979, 6.743, 2.059], [3.547, 5.69, 8.341], [4.199, 1.295, 2.555], [7.133, 3.966, 6.687], [6.85, 8.721, 4.906], [4.859, 7.35, 1.292], [0.976, 1.05, 5.703], [7.98, 4.683, 9.562], [0.874, 1.673, 2.688]], "Zr": [[1.886, 8.757, 6.844], [0.41, 9.442, 0.67], [8.473, 0.774, 5.365], [5.713, 1.241, 7.004]]}}, "run_times": ["melt and quench on the learned potential PET-MAD-S 1.6 (with VASP's single points, to correct its pressure), 6 runs (99 to 102 atoms): 4,279 to 9,512 s each on 4 vCPUs (AMD EPYC).", "r²SCAN+rVV10 relaxation in VASP, 6 runs (99 to 102 atoms): 544 to 2,029 s each on 16 vCPUs (AMD EPYC, Intel Xeon).", "r²SCAN response to a field in VASP, 4 runs (99 to 102 atoms): 1,125 to 2,211 s each on 16 vCPUs (AMD EPYC, Intel Xeon).", "r²SCAN+rVV10 force constants in VASP, 4 runs (99 to 102 atoms): 729 to 1,182 s each on 16 vCPUs (AMD EPYC, Intel Xeon).", "r²SCAN+rVV10 elastic constants in VASP, 4 runs (99 to 102 atoms): 845 to 2,645 s each on 16 vCPUs (AMD EPYC).", "HSE06 levels in VASP, 4 runs (99 to 102 atoms): 178 to 307 s each on 16 vCPUs (AMD EPYC, Intel Xeon).", "r²SCAN optical spectrum in VASP, 4 runs (99 to 102 atoms): 771 to 1,187 s each on 16 vCPUs (AMD EPYC).", "r²SCAN+rVV10 elastic constants in VASP, with no result, 2 runs: 1,411 to 2,178 s each on 16 vCPUs (Intel Xeon)."]}